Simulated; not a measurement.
{"formula": "Ag2In2TeSe3", "space_group": "C2", "property": "point defect", "of": {"defect": "Se vacancy", "site": ["Se", "2b", 0, 0.7603, 0.5]}, "method": {"name": "r²SCAN+rVV10 supercell at one k-point, searched from several starting structures in PBEsol, corrected for its size, and set against HSE06's band edges", "program": "VASP 6.6.1, with our DFT code for the band edges and the permittivity, and pydefect 0.10.1 for the correction", "known_error": "Seven anion vacancies' levels were 0.6 eV from measured ones on average; formation energies were 0.5 eV off for Schottky and Frenkel pairs, nearly all in halides, and a like calculation of neutral oxygen vacancies was 0.8 eV off."}, "notes": ["Charges from +2 to −2 were calculated, in a supercell of 48 atoms whose images lie 11.5 Å apart. There, at one mean-value k-point, away from Γ, VASP relaxed 14 defect structures with PBEsol, and then, with r²SCAN+rVV10, the best at each charge that the defect held. A relaxation stops, often at its first step in the second functional, once it is predicted to gain under 4 meV more in the first or 8 meV in the second, and that gain is counted. One that runs out of steps may have up to 50 meV left. The size correction (after Kumagai and Oba) uses a static permittivity of 10.2 to 10.9 by axis, from our DFT code's perturbation theory with r²SCAN. That functional gives this crystal a direct gap of only 0.44 eV, so the permittivity is a rough one, from a coarse k-mesh that avoids the points of high symmetry. Of two sites it is on the one that is lowest at a charge of +2, by 0.07 eV in PBEsol. Its other charges were started only there, and on another site its levels may differ.", "The remaining notes are on the crystal's structure and ground state.", "r²SCAN+rVV10 puts Cu's and Ag's filled d levels too high, so such a compound's gap is typically 0.6 to 1.1 eV too narrow, and can close."], "caution": "Some of these results are doubtful; see the notes after them.", "structure": {"cell": {"a": 13.485, "b": 6.165, "c": 6.248, "beta": 116.81}, "sites": [["Ag", "4c", 0.1331, 0, 0.8679], ["In", "4c", 0.1272, 0.5196, 0.3848], ["Te", "2a", 0, 0.2526, 0], ["Se", "2b", 0, 0.7603, 0.5], ["Se", "4c", 0.2507, 0.2659, 0.7412]], "relaxed_in": "r²SCAN+rVV10", "starting_structure": "a calculated one from the Open Quantum Materials Database"}, "values": {"host_band_gap_eV": 0.93, "stable_charges": [2, 0], "further_charges_may_be_stable": true, "transition_levels": [{"charges": "+2/0", "above_valence_band_eV": 0.06, "below_conduction_band_eV": 0.87}], "formation_energy_with_fermi_level_at_valence_band_top_eV": {"+2": 1.22, "0": 1.33, "-1": 2.33, "-2": 3.58}, "formation_energy_with_fermi_level_in_mid_gap_eV": 1.33, "growth_for_these_energies": {"favours_the_defect": "most", "chemical_potentials_from_elements_at_0_K_eV": {"Se": -0.6}, "in_equilibrium_with": ["the phases into which the crystal would decompose, in its place", "elemental Ag", "solid AgInTe₂ from the Materials Project", "solid Ag₂Te from our own calculations", "solid AgIn₅Se₈ (structure by analogy)"]}, "opposite_growth": {"chemical_potentials_from_elements_at_0_K_eV": {"Se": -0.35}, "in_equilibrium_with": ["the phases into which the crystal would decompose, in its place", "elemental Te", "solid AgInTe₂ from the Materials Project", "solid Ag₂Te from our own calculations", "solid AgIn₅Se₈ (structure by analogy)"], "adds_to_formation_energy_eV": 0.24}}, "ground_state": {"method": "r²SCAN+rVV10", "program": "our DFT code", "energy_above_hull_meV_per_atom": 8, "magnetic_order": "none"}, "notes_on_the_results": {"notes": ["Aligned by the mean electrostatic potential, HSE06's valence-band top lies 0.32 eV below r²SCAN+rVV10's, and its conduction-band bottom 0.22 eV above r²SCAN+rVV10's, whose gap is 0.39 eV with the supercell's settings. These values leave out spin–orbit coupling, which narrows the ground state's gap by 0.08 eV. Unless it is said below, a deep level stays put while those edges move, so its depth changes by that edge's shift.", "The level (+2/0) takes more than one electron at once, and there the charge +1 lies at most 0.06 eV higher (which is what a free hole adds to the charge of 0), so the size of any negative U isn't known. No negative state was found to be stable in the gap (though the crossing (0/−1) lies only 0.07 eV inside the conduction band).", "At a charge of +2, one In atom nearby moves 1.0 Å away from the site, and then has 2 Se at 2.53 to 2.57 Å, 1 Te at 2.73 Å and 1 Ag at 3.08 Å, while one other In atom moves 1.0 Å away from the site. At a charge of 0, its 2 nearest In (at first 2.60 Å away) move about 0.55 Å inwards, and its 2 nearest Ag (at first 2.64 Å away) move about 0.9 Å inwards.", "These energies put the crystal 8 meV per atom above its competing phases of other formulas, which is within the functional's error, so it is taken as level with them, which narrows the chemical potentials' range or fixes them.", "That near the valence-band top, and at so high a charge, (+2/0) may not lie in the gap at all, given the error of the correction for the cell's size.", "The level (+2/0) lies inside r²SCAN's own valence band, and would leave the gap if it moved with that edge to HSE06's. Only the nearest neighbours are listed, so longer bonds may be left out."]}, "run_times": {"this_property": ["Our DFT code, r²SCAN single point, 2 runs (8 atoms): 10 s (36 k-points) and 22 s (180 k-points) on 4 vCPUs (AMD EPYC).", "Our DFT code, r²SCAN single point with band energies (8 atoms, 96 k-points, bands at 180 k-points): 14 s on 16 vCPUs (AMD EPYC).", "Our DFT code, r²SCAN single point with band energies, 3 runs (8 atoms, 96 k-points): from 13 s (bands at 6 k-points) to 16 s (bands at 15 k-points) on 4 vCPUs (AMD EPYC), summing to 43 s.", "Our DFT code, HSE06 single point with band energies (8 atoms, 75 k-points, bands at 1 k-point): 2.5 min on 16 vCPUs (AMD EPYC).", "Our DFT code, HSE06 single point (8 atoms, 75 k-points): 1.9 min on 16 vCPUs (AMD EPYC).", "Our DFT code, r²SCAN single point with band energies (8 atoms, 75 k-points, bands at 4 k-points): 13 s on 4 vCPUs (AMD EPYC).", "Our DFT code, r²SCAN DFPT permittivity and Born charges with their ground state (8 atoms, 32 k-points): 1.9 min on 16 vCPUs (AMD EPYC).", "Our DFT code, r²SCAN DFPT Γ-point phonons with their ground state (8 atoms, 32 k-points): 12 min on 16 vCPUs (AMD EPYC).", "pydefect, finite-size charge corrections, 16 runs: 2 to 3 s each on 4 vCPUs (AMD EPYC), summing to 34 s.", "Its runs, timed or not, include those on the perfect crystal, and any on an element, but not those behind its hull of competing phases."]}}